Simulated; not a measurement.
{"property": "capture of carriers at a defect's level", "host": "Hf₀.₅Zr₀.₅O₂ in hafnia's polar orthorhombic form, with Hf and Zr in alternate (001) planes", "formula": "HfZrO4", "space_group": "Pc", "defect": "La on a site of Hf next to Si on a site of Hf", "symbol": "La_Hf–Si_Hf", "level": "(-1/-2)", "series": ["Capture at the levels of La_Hf–Si_Hf in Hf₀.₅Zr₀.₅O₂ in hafnia's polar orthorhombic form, with Hf and Zr in alternate (001) planes", "Capture at the (-1/-2) level of La_Hf in Hf₀.₅Zr₀.₅O₂ in hafnia's polar orthorhombic form, with Hf and Zr in alternate (001) planes, alone and with a neighbouring defect", "Capture at the (-1/-2) level of Si_Hf in Hf₀.₅Zr₀.₅O₂ in hafnia's polar orthorhombic form, with Hf and Zr in alternate (001) planes, alone and with a neighbouring defect"], "method": "Every value is calculated by DFT, and not measured, in our plane-wave PAW DFT code. Each is under its method's name: the screened hybrid HSE06; DD-r²SCAN, which is r²SCAN with a share of 1/ε∞ = 0.205 of unscreened exact exchange; the middle-range hybrid HISS; or plain r²SCAN, whose gap is too narrow. The cell has 144 sites, on r²SCAN's lattice, with one mean-value k-point and smooth cutoffs centred on 510 eV (HSE06 and HISS) and 540 eV (DD-r²SCAN and r²SCAN). Each charge's start came from a search of many sites, shapes and spins in r²SCAN and HSE06, on an earlier build. HSE06 relaxed those starts. To find two states that a downhill path joins, one charge's structure is then given the other charge and relaxed. Each method relaxed both states at those spins, and followed each along the line through the minima, with closed shells kept unpolarised. Lower electronic states were searched for at both minima's structures, and not at the other points. The points take a looser SCF tolerance than the default, which moved a test's energy by under 0.2 meV. Where the carrier leaves its orbital on the defect, the difference of the two curves is extended as a straight line. Levels have Kumagai and Oba's correction (Phys. Rev. B 89, 195205), and count from that method's own band edges. The ions beyond the cell are added, as a second vibration that a point charge displaces, to the relaxation energies, Huang–Rhys factors, light, barriers and cross-sections. Cross-sections follow Alkauskas, Yan and Van de Walle (Phys. Rev. B 90, 075202), on each method's anharmonic curves. All take HSE06's electron–phonon coupling with the bands within 26 meV of the edge, uncorrected for the cell's charge, and a point charge's Sommerfeld factor at HSE06's harmonic mean mass. That analysis is by our own code. There is no spin–orbit coupling, dispersion term, vibrational entropy or narrowing of the gap by vibrations.", "lab_check": {"result": "This kind missed most of the marks that were set before it was compared with measurements. Only its levels passed. The figures are HSE06's, mostly for Si, Ge and GaN, and no gate oxide or silicon nitride was checked.", "levels": "Passed in HSE06 and DD-r²SCAN, and missed in the other two. 55 of 57 were found, and missed by 0.13 eV on average (10% of the gap), and by up to 0.67. DD-r²SCAN's missed by 0.13, HISS's by 0.18 and r²SCAN's by 0.28. Differences within a host missed by 0.14 eV, which is 90% of their mean size, though those over 0.2 eV had the right sign in 93% of pairs. The only three in oxides (Ga₂O₃ and ZnO) were all about 0.4 eV too shallow (34 to 71% of their depth). HSE06's gaps of GaN and AlN are 8% too narrow, and the other hybrids' 5 to 16% too wide. Oxides' gaps may be further off.", "relaxation_energies": "Missed. 20 were too large by 0.17 eV on average (53% of the measured mean), as an offset and not a factor, and the other hybrids' were larger still. In GaN about 0.07 eV of that comes from how the measured ones are defined. Changes within a host were good to 28%, and those over 0.1 eV had the right sign in 96% of pairs. Ten phonon energies were 37% too low, largely as they leave out the ions beyond the cell.", "light": "Missed. All 16 energies were too low, by 0.45 eV on average (17%; DD-r²SCAN's missed by 12% and HISS's by 11%) and by up to 1.3 in ZnO, though changes over 0.2 eV within a host all had the right sign. Ten widths in GaN were within 11% on average, but their order was unreliable.", "cross_sections": "Missed badly. 30 of 44 got a value. The 16 that release under three times their relaxation energy were off by a median factor of 10, and by up to 10⁵. The other 14 were off by a median factor of about 6,000, and by up to 10¹⁰ or more, nearly all too low, as were all 7 at attractive centres.", "barriers": "Missed. The cross-sections' own had a value for only 11, which missed by 0.02 eV on average, or as much as their size. Of the 16 classical barriers on the curves, 8 were under 0.1 eV, and the rest were 0.12 to 2.3 eV. So a high barrier or a small cross-section here doesn't show that the real capture is slow."}, "known_error": "A random sample, of 69 levels of 25 defects, was repeated in HSE06 in a cell about twice as large, at one k-point. In gaps over 2 eV the levels moved by 0.3% of the gap on average, the relaxation energies by 1.5% of their mean and the barriers by 5% of theirs. In narrower gaps those were 1.3%, 7% and 27%, the last mostly in a few cases. Cross-sections typically moved under twofold, but at worst by over 10⁵ (in Ge). By the later, fuller set of those repeats, about one in nine distances between the minima, and one in seven Huang–Rhys factors, moved by 10% or more. Searching 26 crossings in all coordinates changed their barriers by about 20% of their mean, and lowered 5 by over 0.1 eV. In a small cell, VASP's HSE06 repeated 172 sums of the two relaxation energies to 0.3% of their mean in the wider gaps, and to 0.5% in the narrower. In one more it ended in another electronic state, and was 55% higher. A barrier that rests on an extended curve is rough. Searching 61 defects again, with three times the random moves, found a lower state at 7 of their 183 stable charges (4%).", "definitions": "Q is the mass-weighted distance along the straight line from the higher charge's minimum (x = 0) to the lower's (x = 1). A charge's relaxation energy is its energy at the other's structure above its own minimum. Its phonon energy is from the cell's curvature along Q about that minimum, and its Huang–Rhys factor counts the phonons in its relaxation. A barrier on the curves is the least classical energy at which the two states meet, with the carrier at its band's edge. Tunnelling or a crossing off the line can make a real activation energy far lower, and a repulsive centre's field adds to it. Marcus's is (released − λ)²/4λ, for the mean relaxation energy λ, where the two are within twofold. A capture is inverted if it releases more than the final charge's relaxation energy. Light's energies are vertical ones, between the level and that band's edge. They're given where they lie in the gap and both charges keep the carrier on the defect, and don't show that it glows. A width is at half height, for a Gaussian. It takes one vibration along the line for all those in the cell, and so is narrower than they would give wherever soft and stiff ones both take part. A cross-section is for direct capture by many phonons alone, into one final structure, and is the coefficient over √(3kT/m), with the density-of-states mass. It leaves out capture through excited or hydrogen-like states, other vibrations, Auger capture and light, so a real one can be far larger. The carrier is taken to be in its band, though many oxides trap holes by themselves. A host's atom between the sites, with an empty site beside it, has sometimes just swung aside by about 1 Å, with its bonds whole. A small v is a vacancy.", "notes_with_values_in_HSE06_unless_they_name_another_method": ["In this host HSE06 traps a hole with no defect, about 0.35 eV from its band's edge. So a defect binds one only by as much as its level is deeper than that.", "Some of these results are doubtful; see the notes after them."], "band_gap_eV": {"HSE06": 5.62, "DD-r²SCAN": 6.33, "HISS": 6.49, "r²SCAN": 4.47}, "level_above_valence_band_eV": {"HSE06": 5.44, "DD-r²SCAN": 5.83, "HISS": 6.18, "r²SCAN": 4.57}, "distance_between_the_minima_u½Å": {"HSE06": 2.41, "DD-r²SCAN": 2.55, "HISS": 2.39, "r²SCAN": 2.13}, "longest_move_of_an_atom_Å": {"HSE06": 0.17, "DD-r²SCAN": 0.18, "HISS": 0.17, "r²SCAN": 0.15}, "part_of_each_relaxation_energy_from_ions_beyond_the_cell_eV": 0.29, "states": [{"charge": -1, "net_spin_μB": 0, "structure_in_HSE06": "One La lies on a 7-fold site of Hf, with 8 O at 2.33 to 2.96 Å. One Si lies 0.56 Å from a 7-fold site of Hf, with 4 O at 1.66 to 1.70 Å. Those two atoms are 3.33 Å apart.", "relaxation_energy_eV": {"HSE06": 0.97, "DD-r²SCAN": 1.05, "HISS": 1.07, "r²SCAN": 0.79}, "phonon_energy_meV": {"HSE06": 31, "DD-r²SCAN": 32, "HISS": 34, "r²SCAN": 31}, "Huang_Rhys_factor": {"HSE06": 25.0, "DD-r²SCAN": 28.0, "HISS": 26.0, "r²SCAN": 20.0}}, {"charge": -2, "net_spin_μB": 1, "structure_in_HSE06": "One La lies on a 7-fold site of Hf, with 8 O at 2.32 to 2.98 Å. One Si lies 0.58 Å from a 7-fold site of Hf, with 4 O at 1.65 to 1.69 Å. Those two atoms are 3.34 Å apart.", "relaxation_is_a_rough_one_from_an_extended_curve_in": "HSE06, DD-r²SCAN, HISS and r²SCAN", "relaxation_energy_eV": {"HSE06": 0.77, "DD-r²SCAN": 0.87, "HISS": 0.92, "r²SCAN": 0.63}, "phonon_energy_meV": {"HSE06": 27, "DD-r²SCAN": 28, "HISS": 31, "r²SCAN": 21}, "Huang_Rhys_factor": {"HSE06": 21.0, "DD-r²SCAN": 24.0, "HISS": 24.0, "r²SCAN": 20.0}}], "electron_capture": {"reaction": "La_Hf–Si_Hf(-1) + e⁻ → La_Hf–Si_Hf(-2)", "centre": "repulsive", "energy_released_eV": {"HSE06": 0.18, "DD-r²SCAN": 0.5, "HISS": 0.31, "r²SCAN": -0.11}, "barrier_rests_on_an_extended_curve_in": "HSE06, DD-r²SCAN, HISS and r²SCAN", "barrier_on_the_curves_eV": {"DD-r²SCAN": 0.04}, "Marcus's_barrier_eV": {"HSE06": 0.14, "DD-r²SCAN": 0.05, "HISS": 0.12, "r²SCAN": 0.24}, "absorbed_light_that_frees_the_carrier_eV": {"HSE06": 1.14, "DD-r²SCAN": 1.55, "HISS": 1.38, "r²SCAN": 0.68}, "direct_multiphonon_cross_section_at_300_K_cm²": {"HSE06": 5.1e-18, "DD-r²SCAN": 1.2e-16, "HISS": 9e-18, "r²SCAN": 4.8e-20}, "its_range_among_the_hybrids_in_decades": 1.4, "in_HSE06": {"coupling_eV_per_u½Å": 0.045, "coupling_taken_at": "La_Hf–Si_Hf(-2)", "Sommerfeld_factor_at_300_K": 0.015, "coefficient_at_300_K_cm³_per_s": 4.4e-11, "cross_section_cm²": {"150 K": 2.5e-19, "450 K": 2.2e-17}, "its_activation_energy_near_300_K_eV": 0.1}}, "hole_capture": {"reaction": "La_Hf–Si_Hf(-2) + h⁺ → La_Hf–Si_Hf(-1)", "centre": "attractive", "energy_released_eV": {"HSE06": 5.44, "DD-r²SCAN": 5.83, "HISS": 6.18, "r²SCAN": 4.57}, "barrier_on_the_curves_eV": {"HSE06": "over 2.5", "DD-r²SCAN": "over 2.5", "HISS": "over 2.5", "r²SCAN": "over 2.5"}, "Marcus's_barrier_eV": {"HSE06": "over 2.5", "DD-r²SCAN": "over 2.5", "HISS": "over 2.5", "r²SCAN": "over 2.5"}, "emitted_light_eV": {"HSE06": 4.48, "DD-r²SCAN": 4.78, "HISS": 5.11, "r²SCAN": 3.78}, "its_width_at_0_K_eV": {"HSE06": 0.51, "DD-r²SCAN": 0.53, "HISS": 0.54, "r²SCAN": 0.5}, "doubts_on_the_cross_section": "In HSE06 the capture releases over three times its relaxation energy, where one vibration gives far too little, and other routes usually take over. An attractive centre often captures much faster through its hydrogen-like states.", "direct_multiphonon_cross_section_at_300_K_cm²": {"HSE06": "under 1e-24", "DD-r²SCAN": "under 1e-24", "HISS": "under 1e-24", "r²SCAN": "under 1e-24"}, "in_HSE06": {"coupling_eV_per_u½Å": 0.028, "coupling_taken_at": "La_Hf–Si_Hf(-2)", "Sommerfeld_factor_at_300_K": 18.0}}, "agreement_between_methods": {"the_level_lies": {"in the gap's upper half": "HSE06, DD-r²SCAN and HISS", "outside the gap": "r²SCAN"}, "the_lower_barrier_on_the_curves_is": {"the electron's": "HSE06, DD-r²SCAN, HISS and r²SCAN"}, "the_electron's_capture_is": {"not inverted": "HSE06, DD-r²SCAN, HISS and r²SCAN"}, "the_hole's_capture_is": {"inverted": "HSE06, DD-r²SCAN, HISS and r²SCAN"}, "range_of_λ_among_the_hybrids_as_percent_of_its_mean": 14}, "atoms_in_HSE06": {"orbital_that_takes_the_carrier": "By Löwdin's projections at x = 0.5 and one k-point, which can make like atoms differ, it has 38% on Zr1 (mostly d) and 27% on Zr3 (mostly d), and 14% on the half of the atoms that is furthest from the defect.", "bonds_and_near_distances_that_change_most_Å_from_-1_to_-2": ["Zr1–Zr3 3.37 → 3.17", "O13–Zr1 2.130 → 2.263", "O16–Zr1 2.304 → 2.412", "O15–Zr1 2.142 → 2.220", "Zr3–O17 2.194 → 2.262", "Hf1–O13 2.218 → 2.151", "Zr3–O18 2.064 → 2.124"], "columns": "atom | place at x = 0, in Å from the defect's middle | move to x = 1, in Å | moments at x = 0 and 1, in μB | Bader charges likewise", "nearest_atoms": ["La1 | 1.29 -1.04 -0.17 | -0.01 0.02 -0.02 | 0.00 0.01 | 2.19 2.19", "Si1 | -1.29 1.04 0.17 | -0.04 -0.01 0.02 | 0.00 0.01 | 3.27 3.27", "O1 | -2.10 -0.14 -0.66 | -0.01 -0.02 0.02 | 0.00 0.00 | -1.56 -1.56", "O2 | -0.65 0.37 1.56 | -0.01 0.01 0.01 | 0.00 0.00 | -1.56 -1.56", "O3 | 0.09 0.98 -0.78 | -0.05 0.04 0.02 | 0.00 0.01 | -1.55 -1.56", "O4 | -2.31 2.22 0.85 | -0.02 0.00 0.02 | 0.00 0.00 | -1.55 -1.56", "O5 | -0.08 -2.33 1.20 | 0.00 0.01 -0.01 | 0.00 0.00 | -1.37 -1.38", "O6 | 3.29 -0.14 -0.95 | 0.00 -0.01 0.01 | 0.00 0.00 | -1.36 -1.36", "O7 | 2.02 -0.15 1.87 | -0.01 0.01 -0.02 | 0.00 0.00 | -1.35 -1.36", "O8 | -0.30 -2.30 -1.49 | 0.00 0.00 0.00 | 0.00 0.00 | -1.38 -1.38", "O9 | 2.55 -2.67 -1.51 | -0.01 0.00 0.00 | 0.00 0.00 | -1.39 -1.39", "O10 | 2.71 -2.61 1.14 | -0.01 0.01 -0.02 | 0.00 0.00 | -1.37 -1.38", "O11 | 0.13 2.92 1.18 | 0.00 0.02 0.02 | 0.00 0.00 | -1.36 -1.36", "O12 | 0.08 3.27 -1.65 | 0.11 0.12 0.01 | 0.00 0.03 | -1.33 -1.34", "O13 | 1.89 -0.20 -3.33 | -0.01 -0.03 -0.01 | 0.00 0.01 | -1.39 -1.40", "Zr1 | 0.98 1.61 -2.68 | -0.10 0.06 0.04 | 0.00 0.41 | 2.73 2.45", "O14 | -0.69 0.49 -3.43 | -0.01 -0.06 -0.08 | 0.00 0.03 | -1.36 -1.37", "Zr2 | -1.56 -1.22 -2.74 | 0.00 -0.01 -0.02 | 0.00 0.02 | 2.73 2.71", "O15 | 2.51 2.42 -1.41 | 0.04 0.01 0.02 | 0.00 0.01 | -1.39 -1.40", "Zr3 | -1.56 3.83 -2.69 | 0.05 -0.08 0.03 | 0.00 0.29 | 2.73 2.54", "Hf1 | 1.45 -1.21 -5.26 | 0.00 0.03 0.03 | 0.00 0.00 | 2.78 2.78", "O16 | 2.67 2.47 -3.99 | 0.01 0.03 -0.02 | 0.00 0.00 | -1.39 -1.39", "O17 | -3.32 4.88 -3.47 | 0.01 -0.02 0.00 | 0.00 0.00 | -1.37 -1.37", "O18 | -0.68 5.56 -3.38 | 0.02 0.00 0.01 | 0.00 0.01 | -1.37 -1.37"]}, "curves_in_HSE06": {"columns": "x | Q in u½Å | the cell's energy in eV above its own minimum, of La_Hf–Si_Hf(-1) | of La_Hf–Si_Hf(-2). Brackets mark a point that the curve leaves out, as one charge's electrons are changing their state there or before it, and a dash one that wasn't obtained.", "points": ["-1.91 | -4.60 | 2.608 | (2.778)", "-1.41 | -3.40 | 1.406 | (1.616)", "-0.93 | -2.24 | 0.604 | (0.848)", "-0.45 | -1.09 | 0.142 | (0.410)", "0.00 | 0.00 | 0.000 | (0.255)", "0.25 | 0.60 | 0.043 | (0.208)", "0.50 | 1.21 | 0.171 | 0.112", "0.75 | 1.81 | 0.383 | 0.030", "1.00 | 2.41 | 0.679 | 0.000", "1.54 | 3.72 | 1.610 | 0.163", "2.03 | 4.90 | 2.777 | 0.614", "2.54 | 6.12 | 4.306 | 1.410", "3.06 | 7.38 | 6.224 | 2.610"]}, "host_crystal": {"primitive_cell_Å": ["0.0000 5.0511 0.0000", "-0.0077 0.0000 5.0781", "5.2654 0.0000 -0.0080"], "supercell_matrix": [[-2, 1, -1], [1, -2, -1], [-1, -2, 1]], "nearest_image_Å": 12.5, "means_over_directions_in_r²SCAN": {"optical_permittivity": 4.88, "static_permittivity": 23.6, "mean_longitudinal_optical_phonon_meV": 83}, "masses_of_one_band_and_valley_in_HSE06": {"electron": {"density_of_states": 1.8, "harmonic_mean": 1.8}, "hole": {"density_of_states": 2.5, "harmonic_mean": 1.7}}}, "notes_on_the_results": {"notes_with_values_in_HSE06_unless_they_name_another_method": ["The search for starts, in HSE06 or r²SCAN, met a state a little under its own lowest La_Hf–Si_Hf(-1), at this charge or another, in which the host had rearranged further or another defect had formed. That state wasn't taken as a start.", "This La_Hf–Si_Hf(-2) lies 0.04 eV above the lowest that was found at that charge. The level between the two charges' lowest states is at 5.40 eV from the valence band's edge.", "La_Hf–Si_Hf(-2) is never the lowest charge (a negative U), by at least 0.15 eV: -1 and -3 are equal at 5.25 eV from the valence band's edge.", "In r²SCAN the level lies outside the gap, so one of the two charges would give up its carrier to a band.", "With no defect, this host traps electrons in HSE06, and this level is little deeper than that, if at all. "]}, "run_times": ["HSE06 relaxation and search for lower electronic states in our DFT code, 3 runs (144 atoms): 28 to 55 s each on one H100.", "HSE06 in our DFT code: both charges' relaxations, the points of both curves, and the searches for lower electronic states (144 atoms): 241 s on one H100.", "HSE06 relaxation of the perfect supercell, and band edges in the primitive cell, in our DFT code (144 atoms): 24 s on one H200.", "HSE06 electron–phonon couplings with the band edges in our DFT code (144 atoms): 105 s on one H100.", "DD-r²SCAN in our DFT code: both charges' relaxations, the points of both curves, and the searches for lower electronic states (144 atoms): 287 s on one H100.", "DD-r²SCAN relaxation of the perfect supercell, and band edges in the primitive cell, in our DFT code (144 atoms): 24 s on one H200.", "HISS in our DFT code: both charges' relaxations, the points of both curves, and the searches for lower electronic states (144 atoms): 320 s on one H100.", "HISS relaxation of the perfect supercell, and band edges in the primitive cell, in our DFT code (144 atoms): 34 s on one H200.", "r²SCAN in our DFT code: both charges' relaxations, the points of both curves, and the searches for lower electronic states (144 atoms): 1,024 s on 32 vCPUs (Intel Xeon 6975P-C).", "r²SCAN relaxation of the perfect supercell, and band edges in the primitive cell, in our DFT code (144 atoms): 17 s on 32 vCPUs (AMD EPYC)."]}